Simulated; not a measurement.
{"formula": "K3Fe(CN)6", "space_group": "P2_1/c", "property": "effective masses", "method": {"name": "r²SCAN without spin–orbit coupling or phonons, as the bare bands' conductivity masses, averaged over each edge's carriers at 300 K", "program": "The DFT code and BoltzTraP2 26.3.1"}, "notes": ["A carrier's mass is the harmonic mean over directions.", "The distance to the next band is the least at one k-point, among the states within 0.1 eV of the edge.", "The moments are held in their order, which a real crystal may have lost at 300 K. Another order, even of nearly the same energy, can halve or double a heavy mass.", "Values are capped at 50 mₑ. A heavier mass is only rough, and the interpolation's noise can make it far too light.", "Coordinates of k are in the reciprocal axes of the conventional cell.", "The remaining notes are on the crystal's structure and ground state.", "r²SCAN can choose the wrong magnetic order, or give one to a crystal that really has none."], "caution": "Some of these results are doubtful; see the notes after them.", "structure": {"cell": {"a": 8.266, "b": 13.526, "c": 13.213, "beta": 128.1}, "sites": [["K", "4e", 0.1098, 0.2421, 0.4829], ["K", "4e", 0.1351, 0.0007, 0.7608], ["K", "4e", 0.336, 0.5007, 0.7121], ["Fe", "4e", 0.3922, 0.7459, 0.016], ["C", "4e", 0.1761, 0.6621, 0.4619], ["C", "4e", 0.2236, 0.6863, 0.8489], ["C", "4e", 0.287, 0.6533, 0.0721], ["C", "4e", 0.3892, 0.1541, 0.4241], ["C", "4e", 0.4413, 0.1924, 0.8186], ["C", "4e", 0.4983, 0.1585, 0.0342], ["N", "4e", 0.0475, 0.6062, 0.4344], ["N", "4e", 0.1234, 0.6494, 0.7477], ["N", "4e", 0.2237, 0.6005, 0.1099], ["N", "4e", 0.2534, 0.0998, 0.3863], ["N", "4e", 0.3456, 0.1502, 0.721], ["N", "4e", 0.4277, 0.1003, 0.062]], "relaxed_in": "r²SCAN", "starting_structure": "a measured one from the Crystallography Open Database"}, "values": {"electron_mass_mₑ": "over 50", "electron_masses_by_direction_mₑ": {"at 11° from a": "over 50", "along b": "over 50", "at 11° from the normal to the ab plane": "over 50"}, "electron_density_of_states_mass_mₑ": 21, "effective_density_of_conduction_states_at_300_K_per_cm3": 2.5e+21, "conduction_bottom_at": "zone-boundary point k = (0, 0, 0.5)", "distance_to_the_next_conduction_band_of_its_spin_eV": 0.0, "hole_mass_mₑ": "over 50", "hole_masses_by_direction_mₑ": {"along a": 42, "normal to the ab plane": "over 50", "along b": "over 50"}, "hole_density_of_states_mass_mₑ": 23, "effective_density_of_valence_states_at_300_K_per_cm3": 2.8e+21, "valence_top_at": "zone-boundary point k = (0.5, 0.5, 0)", "distance_to_the_next_valence_band_of_its_spin_eV": 0.0}, "ground_state": {"method": "r²SCAN", "program": "dft", "energy_above_hull_meV_per_atom": 118, "magnetic_order": "antiferromagnetic", "kind_of_order_is_decided_in_this_method": false}, "notes_on_the_results": {"notes": ["The conduction band comes within 0.02 eV of its bottom at the zone-boundary point k = (0.5, 0, −0.5) too.", "Electrons, whose edge lies at the zone-boundary point k = (0, 0, 0.5): 370 mₑ at 11° from a, 640 along b and 1200 at 11° from the normal to the ab plane, with a harmonic mean of 590. Their band comes within 0.02 eV of that edge at the zone-boundary point k = (0.5, 0, −0.5), where the gap counts as direct. Their density-of-states mass, with all bands and valleys, is 21.3 mₑ. At the edge's own wavevector, the next band of its spin lies 0.01 eV higher. Among the states within 0.1 eV of the edge, that vertical distance falls to zero.", "The valence band comes within 0.02 eV of its top at the zone-boundary point k = (0.5, 0, −0.5) too.", "Holes, whose edge lies at the zone-boundary point k = (0.5, 0.5, 0): 42.1 mₑ along a, 97 normal to the ab plane and 360 along b, with a harmonic mean of 81. Their band comes within 0.02 eV of that edge at the zone-boundary point k = (0.5, 0, −0.5), where the gap counts as direct. Their density-of-states mass, with all bands and valleys, is 23.2 mₑ. Two bands of one spin meet at the edge, to within 5 meV.", "HSE06 puts the valence top at zone-boundary point k = (0.5, 0, 0), so the holes' masses may differ from these.", "The gap of these bands, 1.00 eV, is well under HSE06's, 3.20, but HSE06 can overstate the gaps of such compounds, so either may be the nearer.", "The remaining notes are on the crystal's structure and ground state.", "The crystal's relaxation began in space group Pbcn with 64 atoms in the primitive cell, and didn't keep that symmetry.", "The magnetic order is undecided, since the lowest states are too close to rank with confidence.", "The gap depends on the order: in r²SCAN and on the same k-points, another state, with a net moment of 1.0 μB per formula unit, has a gap that is 0.08 eV narrower.", "Without a U, the gap in r²SCAN of a compound with moments on an open d shell can be several times too narrow."], "on_the_method": {"known_error": "We have no test on magnets or on bands as narrow as its electrons' and holes', whose masses depend strongly on the functional, and whose real carriers often hop as small polarons."}}, "run_times": {"this_property": ["r²SCAN single point with band energies, 6 runs (64 atoms, 36 k-points, spin-polarised): from 1.9 min (bands at 20 k-points) to 16 min (bands at 160 k-points) on 16 vCPUs (Intel Xeon), summing to 52 min.", "BoltzTraP2, band interpolation and Boltzmann transport (64 atoms, 12 bands, 20 irreducible k-points): 4 s on 4 vCPUs (AMD EPYC).", "Together these used 14 vCPU-hours."]}}